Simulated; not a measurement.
{"formula": "TlSc2IO8", "space_group": "Cmmm", "property": "effective masses", "method": {"name": "r²SCAN without spin–orbit coupling or phonons, as the bare bands' conductivity masses, averaged over each edge's carriers at 300 K", "program": "The DFT code and BoltzTraP2 26.3.1", "known_error": "In our tests against HSE06 with spin–orbit coupling, r²SCAN's mean masses were 8% off for the electrons of 12 semiconductors and 13% off for the holes of nine, which were mostly too light."}, "notes": ["A carrier's mass is the harmonic mean over directions.", "The distance to the next band is the least at one k-point, among the states within 0.1 eV of the edge.", "Coordinates of k are in the reciprocal axes of the conventional cell.", "The remaining notes are on the crystal's structure and ground state.", "The gap in r²SCAN is typically 20 to 30% too narrow, by our tests."], "caution": "Some of these results are doubtful; see the notes after them.", "values": {"electron_mass_mₑ": 0.37, "electron_masses_by_direction_mₑ": {"along a": 0.25, "along c": 0.43, "along b": 0.53}, "electron_density_of_states_mass_mₑ": 0.38, "effective_density_of_conduction_states_at_300_K_per_cm3": 5.8e+18, "conduction_bottom_at": "Γ", "distance_to_the_next_conduction_band_eV": 2.19, "hole_mass_mₑ": 2.2, "hole_masses_by_direction_mₑ": {"along b": 2.0, "along a": 2.1, "along c": 2.5}, "hole_density_of_states_mass_mₑ": 2.2, "effective_density_of_valence_states_at_300_K_per_cm3": 8e+19, "valence_top_at": "Γ", "distance_to_the_next_valence_band_eV": 0.19}, "structure": {"cell": {"a": 6.596, "b": 6.78, "c": 6.654}, "sites": [["Tl", "2a", 0, 0, 0], ["Sc", "4l", 0, 0.5, 0.2486], ["I", "2d", 0, 0, 0.5], ["O", "4g", 0.3137, 0, 0], ["O", "4h", 0.2849, 0, 0.5], ["O", "8n", 0, 0.1916, 0.2958]], "relaxed_in": "r²SCAN", "starting_structure": "a calculated one from the Alexandria database"}, "ground_state": {"method": "r²SCAN", "program": "dft", "energy_above_hull_meV_per_atom": 0, "magnetic_order": "none"}, "notes_on_the_results": {"notes": ["HSE06 puts the valence top near k = (0.5, 0, 0.5), so the holes' masses may differ from these."]}, "run_times": {"this_property": ["r²SCAN single point with band energies, 2 runs (12 atoms, 72 k-points): 10 s (bands at 74 k-points) and 16 s (bands at 80 k-points) on 4 vCPUs (Intel Xeon).", "r²SCAN single point with band energies, 4 runs (12 atoms, 72 k-points): from 7 s to 12 s (both of those: bands at 320 k-points) on 16 vCPUs, summing to 35 s.", "BoltzTraP2, band interpolation and Boltzmann transport (12 atoms, 3 bands, 662 irreducible k-points): 47 s on 4 vCPUs (AMD EPYC).", "Together these used 14 vCPU-minutes."]}}